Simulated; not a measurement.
{"formula": "Li4In3RhO8", "space_group": "R-3m", "property": "electric field gradients and quadrupole couplings", "method": {"name": "r²SCAN", "program": "dft", "known_error": "In our tests on 74 crystals, 83 quadrupole couplings of various elements lay typically 10% from the measured ones, and within 25% four times in five, though small ones can be far off."}, "notes": ["The gradients are for atoms at rest. Vzz is the tensor's principal value of largest size. A coupling is the size of eQVzz/h, for the isotope's tabulated quadrupole moment Q (Stone, IAEA, INDC(NDS)-0833, 2021). A site's number counts its element's sites in the structure's order.", "Spin–orbit coupling is left out, which can move the gradients at and beside In. In our tests it moved some heavy elements' by next to nothing, and Bi's in Bi₂Se₃ by over half.", "The remaining notes are on the crystal's structure and ground state.", "The gap of an oxide of Zn, Cd, In or tetravalent Sn in r²SCAN is often half the real one."], "structure": {"cell": {"a": 6.264, "c": 14.813}, "sites": [["Li", "3a", 0, 0, 0], ["Li", "9e", 0.5, 0, 0], ["In", "9d", 0.5, 0, 0.5], ["Rh", "3b", 0, 0, 0.5], ["O", "6c", 0, 0, 0.2474], ["O", "18h", 0.1609, 0.8391, 0.579]], "relaxed_in": "r²SCAN", "starting_structure": "a calculated one, made by putting other elements into a structure from the Materials Project or the Crystallography Open Database and relaxing it with the learned potential PET-OMat"}, "values": {"sites": {"Li1": {"Vzz_1e21_V_per_m2": 0.127, "asymmetry": 0.0, "isotope": "7Li", "quadrupole_coupling_size_MHz": 0.123, "highest_NQR_line_MHz": 0.061}, "Li2": {"Vzz_1e21_V_per_m2": 0.088, "asymmetry": 0.73, "isotope": "7Li", "quadrupole_coupling_size_MHz": 0.085, "highest_NQR_line_MHz": 0.046}, "In": {"Vzz_1e21_V_per_m2": 4.12, "asymmetry": 0.06, "Vzz_axis": "at 74° to its shortest bond (to O)", "isotope": "115In", "quadrupole_coupling_size_MHz": 76.8, "highest_NQR_line_MHz": 12.8}, "Rh": {"Vzz_1e21_V_per_m2": -1.37, "asymmetry": 0.0}, "O1": {"Vzz_1e21_V_per_m2": -1.42, "asymmetry": 0.0, "isotope": "17O", "quadrupole_coupling_size_MHz": 0.878, "highest_NQR_line_MHz": 0.263}, "O2": {"Vzz_1e21_V_per_m2": 5.37, "asymmetry": 0.33, "isotope": "17O", "quadrupole_coupling_size_MHz": 3.33, "highest_NQR_line_MHz": 0.977}}}, "ground_state": {"method": "r²SCAN", "program": "dft", "energy_above_hull_meV_per_atom": 26, "magnetic_order": "none"}, "notes_on_the_results": {"notes": ["Among the atoms of In, Vzz lies along 3 different directions.", "By Löwdin's projections, In's p orbital along the axis of Vzz holds 0.42 electrons, and the two across it 0.42 each on average. These counts move charge from anions to cations, so they compare only between sites with like neighbours, and to about 0.03 electron. In our tests an imbalance of under 0.2 electron followed the gradient poorly."]}, "run_times": {"this_property": ["r²SCAN single point with electric field gradients (16 atoms, 6×6×6 k-mesh): 16 s on 4 vCPUs (Intel Xeon).", "r²SCAN single point (16 atoms, 6×6×6 k-mesh): 22 s on 4 vCPUs (Intel Xeon).", "Together these used 2.5 vCPU-minutes."]}}